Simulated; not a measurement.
{"step": "CH3CO* → CH3* + CO*", "face": "Rh(111)", "about": "Part of a network of reactions for the thermal atomic layer deposition of Rh on itself. The slab was cut from the crystal at rev-vdW-DF2's lattice (a = 3.811 Å), and is 6.6 Å thick, with its lowest 50% of atoms held. In rev-vdW-DF2's tests of this slab with Cl, CO and an adatom, a finer k-mesh than the energies' moved an energy of adsorption by up to 0.01 eV (0.6%), a wider cell (where the site was the same) by 0.04 eV (2.1%), and more held layers by 0.06 eV (3.0%), where the percentages are of those energies' mean size. The clean slab has no moment in rev-vdW-DF2, but r²SCAN+rVV10 has a magnetic state that is 3 meV an atom lower, which isn't used.", "method": "Plane-wave PAW DFT in our DFT code. rev-vdW-DF2 made the structures and vibrations, from starts that learned potentials proposed, and r²SCAN+rVV10, optB88-vdW and RPBE are single points on those structures. optB88-vdW is close kin to rev-vdW-DF2, so their agreement shows little, and RPBE has no dispersion, so it binds large fragments too weakly. A star marks what is adsorbed. Each fragment is alone in its cell on a clean face, where a film that grows is crowded and rough. Energies are electronic, with no zero-point energy unless they say so. The slab is Rh64, with its lowest 32 atoms held, in a cell of 1.01 nm² by 22.5 Å, with a dipole correction. Its k-mesh is 2×2 shifted for structures and 3×3 shifted for energies, which are extrapolated from a Gaussian smearing of 0.2 eV. Each energy had a search for lower electronic states. rev-vdW-DF2's also tested for a magnet, and the other methods have spin only where it found one. Wavenumbers are with the slab held still, so by the reduced mass the stretch of a bond to one of its atoms is too low, by up to about half where that atom is much the lighter. Reactants and products are each at their lowest found, and apart, from runs that aren't among those timed here. Atoms count as bonded within 1.22 times the sum of their covalent radii plus 0.1 Å, and hollows of different stacking aren't told apart.", "search": "The learned potential PET-MAD began 18 scans and 40 guesses with the bonds half made, and refined the lowest, which it also tried at 24 other places. Another learned potential climbed from 32 copies of the lowest tops. DFT tried 4 of the lowest paths, and a lower one may exist. Moves between sites and conformers are taken to be faster than the step. One calculator jumped between all these structures, which is the likely cause of any warning on its trajectory's energy.", "known_errors": ["Against 15 barriers of small molecules on Ru, Rh, Ir and NiAl, derived from measurements (three are those of functionals that match molecular beams, one of them RPBE), the mean absolute error was 0.41 eV (46% of the mean size) in rev-vdW-DF2, 0.50 (55%) in r²SCAN+rVV10, 0.35 (39%) in optB88-vdW and 0.16 (18%) in RPBE. On average rev-vdW-DF2 put the 7 from the gas 0.56 eV (77%) too low, the 5 splittings on the surface 0.29 eV (31%) too low and the 3 recombinations 0.28 eV (22%) too high. In rev-vdW-DF2, 29 differences between them of over 0.2 eV (0.87 on average) were 58% off, and 86% had the right sign. So rev-vdW-DF2 missed our pass mark (0.2 eV and 25%, with differences under 50% off and 85% right in sign). RPBE met it. Trends between faces are barely tested. No measured case had a halogen, a precursor or a large ligand, or was on Mo or a silicide.", "A random 162 steps were searched again on PET-MAD alone, about three times as hard and from another seed. In rev-vdW-DF2 its top was over 0.1 eV lower (about 14% of a typical barrier) in 24, and that much higher in 11. Only 10 of the lower ones were converged saddles that lead to the products, and those were at most 0.5 eV lower.", "As a test of the program alone, VASP made r²SCAN+rVV10 single points on the same structures for 1099 steps of smaller fragments without spin. Its barriers differed from our DFT code's by a mean 0.004 eV (0.6% of their mean size), and by at most 0.03."], "outcome": "The top is a saddle that was converged on DFT's forces, with a negative curvature along its mode. DFT relaxations from its two sides gave the structures before and after it. Those could stop at 0.05 eV/Å, so either may be a shelf and no true minimum.", "top_above_the_reactants_eV": {"rev-vdW-DF2": 1.09, "r²SCAN+rVV10": 1.06, "optB88-vdW": 1.17, "RPBE": 1.25, "range": "0.19 eV, 17% of their mean size (0.11 eV without RPBE)"}, "reaction_energy_eV": {"rev-vdW-DF2": -0.45, "r²SCAN+rVV10": -0.55, "optB88-vdW": -0.3, "RPBE": -0.25, "range": "0.30 eV, 77% of their mean size (0.25 eV without RPBE)", "signs": "agree"}, "rates": {"about": "By transition-state theory, at kT/h over the highest in free energy of the top and the two sides, with no tunnelling, diffusion or count of equivalent paths. Where two fragments meet, a constant is per site, and is to be multiplied by both coverages. The adsorbate's atoms vibrate harmonically on a rigid slab, with imaginary modes and those under 50 cm⁻¹ raised to that, which understates the entropy of what is loosely bound.", "°C": [200, 300, 400], "forward": {"rev-vdW-DF2_zero_point_change_to_the_top_eV": -0.1, "rev-vdW-DF2_prefactor_over_the_top_at_300_°C_per_s": "2.4e+12", "log10_rate_constant_per_s": {"rev-vdW-DF2": [1.8, 3.7, 5.0], "r²SCAN+rVV10": [2.1, 3.9, 5.3], "optB88-vdW": [0.9, 2.9, 4.4], "RPBE": [0.0, 2.2, 3.8], "range": [2.1, 1.7, 1.5], "range_without_RPBE": [1.2, 1.0, 0.9]}}, "backward": {"rev-vdW-DF2_zero_point_change_to_the_top_eV": 0.07, "rev-vdW-DF2_prefactor_over_the_top_at_300_°C_per_s": "5.5e+12", "log10_rate_constant_per_s": {"rev-vdW-DF2": [-4.3, -1.4, 0.7], "r²SCAN+rVV10": [-5.1, -2.0, 0.2], "optB88-vdW": [-3.6, -0.8, 1.2], "RPBE": [-3.9, -1.0, 1.0], "range": [1.5, 1.2, 1.0], "range_without_RPBE": [1.5, 1.2, 1.0]}}}, "in_rev-vdW-DF2": {"apart": {"CH3CO*": "C to 1 Rh; O to 1 Rh", "CH3*": "C to 3 Rh", "CO*": "C to 3 Rh"}, "along_the_path": {"before": {"eV_against_the_top_on_the_structures_mesh": -1.02, "parting_C1–C5_Å": 1.51, "bonded": "C to 2 Rh; O to 1 Rh"}, "top": {"eV_against_the_top_on_the_structures_mesh": 0.0, "parting_C1–C5_Å": 1.87, "bonded": "C to 1 Rh; C to 3 Rh; O to 1 Rh"}, "after": {"eV_against_the_top_on_the_structures_mesh": -1.45, "parting_C1–C5_Å": 2.94, "bonded": "C to 2 Rh; H to 1 Rh; C to 3 Rh"}}, "at_the_top": {"bonds_to_the_slab_Å": {"C1–Rh(s)": [2.3], "C5–Rh(s)": [2.0, 2.05, 2.27], "O6–Rh(s)": [2.29]}, "own_bonds_Å": {"C1–H2": 1.11, "C1–H3": 1.1, "C1–H4": 1.09, "C1–C5": 1.87, "C5–O6": 1.24}, "bader_charge_e": -0.37, "bader_charges_e": {"C1": -0.15, "H2": 0.05, "H3": 0.07, "H4": 0.06, "C5": 0.64, "O6": -1.05}, "work_function_eV": {"clean": 5.43, "with_it": 5.18}, "d_band_centre_of_the_bonded_atoms_when_clean_eV": -1.77, "largest_move_of_a_slab_atom_Å": 0.19, "wavenumbers_cm-1": "478i 115 143 175 199 268 326 384 440 782 816 1171 1354 1378 1449 2853 3002 3089", "structure_Å": "C1 0.00 0.00 2.43; H2 0.60 -0.89 2.15; H3 -0.87 -0.38 2.98; H4 0.58 0.72 3.01; C5 -1.15 1.13 1.47; O6 -1.36 2.12 2.18; Rh(s) 0.23 0.45 0.19; Rh(s) -1.16 2.87 0.02; Rh(s) -2.52 0.44 0.11"}}, "run_times": ["a search for a fragment's poses with the learned potential PET-MAD (70 atoms): 199 s on 16 vCPUs (AMD EPYC).", "a search for a step's saddles with the learned potential PET-MAD (70 atoms): 754 s on 16 vCPUs (AMD EPYC).", "rev-vdW-DF2 search for a saddle and its ends in our DFT code, with the learned potential PET-MAD choosing the steps, 2 runs (70 atoms): 373 to 528 s each on 16 vCPUs (AMD EPYC).", "rev-vdW-DF2 relaxation of a slab in our DFT code (64 atoms): 27 s on 16 vCPUs (AMD EPYC).", "rev-vdW-DF2 single point on a slab in our DFT code, with a search for lower electronic states, 3 runs (64 to 70 atoms): 21 to 457 s each on 16 vCPUs (AMD EPYC).", "r²SCAN+rVV10 single point on a slab in our DFT code, with a search for lower electronic states, 2 runs (64 to 70 atoms): 103 to 148 s each on 16 vCPUs (AMD EPYC).", "optB88-vdW single point on a slab in our DFT code, with a search for lower electronic states, 2 runs (64 to 70 atoms): 43 to 47 s each on 16 vCPUs (AMD EPYC).", "RPBE single point on a slab in our DFT code, with a search for lower electronic states, 2 runs (64 to 70 atoms): 26 to 33 s each on 16 vCPUs (AMD EPYC).", "searches for saddles and their ends with a learned potential, and not DFT (70 atoms): 12 s on one shared H100.", "rev-vdW-DF2 force constants of an adsorbate by finite differences in our DFT code (70 atoms): 441 s on 16 vCPUs (AMD EPYC)."]}